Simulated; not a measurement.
{"formula": "K2HfF6", "space_group": "C2/c", "property": "electronic permittivity and Born charges", "method": {"name": "HSE06 perturbation theory, with the ions held, on the structure from r²SCAN", "program": "dft", "known_error": "In our tests of HSE06 on 19 crystals without moments, the electronic permittivity was typically 2% from the measured one, and at worst 35% too low."}, "notes": ["The indices and the reflectance, at normal incidence, hold well below the gap and above the vibrations, and the polarisability is by Clausius and Mossotti's relation. A single permittivity is a mean over directions, and the single index and the reflectance follow from the mean electronic permittivity. The principal indices are listed lowest first, and the birefringence is their spread.", "Tensors have x along a and y in the plane of a and b, and a Born tensor is that of the atom at its site's listed position, with a row for each direction of the field. An element's sites are numbered in the structure's order.", "The structure's stability wasn't tested in HSE06.", "The values leave out spin–orbit coupling.", "The remaining notes are on the crystal's structure and ground state.", "The gap of a halide in r²SCAN is typically 25 to 35% too narrow, by our tests."], "structure": {"cell": {"a": 6.552, "b": 11.387, "c": 6.87, "beta": 90.95}, "sites": [["K", "8f", 0.021, 0.1561, 0.0024], ["Hf", "4e", 0, 0.4516, 0.25], ["F", "8f", 0.0337, 0.4011, 0.954], ["F", "8f", 0.1899, 0.3062, 0.2766], ["F", "8f", 0.2095, 0.0132, 0.2801]], "relaxed_in": "r²SCAN", "starting_structure": "a calculated one from the Materials Project"}, "values": {"electronic_permittivity": 2.15, "refractive_index": 1.47, "principal_refractive_indices": [1.457, 1.462, 1.482], "birefringence": 0.025, "reflectance_below_the_gap": 0.036, "electronic_polarisability_Å3_per_formula_unit": 8.49, "electronic_permittivity_tensor": [[2.17, 0, -0.03], [0, 2.12, 0], [-0.03, 0, 2.17]], "born_charges_e": [{"site": "K", "mean": 1.22, "tensor": [[1.26, -0.04, -0.02], [-0.04, 1.23, 0.07], [-0.02, 0.04, 1.16]]}, {"site": "Hf", "mean": 4.4, "tensor": [[4.43, 0, -0.15], [0, 4.06, 0], [-0.14, 0, 4.72]]}, {"site": "F1", "mean": -1.16, "tensor": [[-0.67, 0.07, 0.03], [0.07, -1.05, 0.23], [0.04, 0.25, -1.75]]}, {"site": "F2", "mean": -1.13, "tensor": [[-1.17, 0.37, -0.05], [0.36, -1.34, 0.05], [-0.04, 0.05, -0.87]]}, {"site": "F3", "mean": -1.14, "tensor": [[-1.64, 0.35, 0.11], [0.31, -0.87, -0.03], [0.09, -0.01, -0.9]]}]}, "measured": ["Measured: refractive index 1.449 (monoclinic, single crystal, least principal value)."], "ground_state": {"method": "r²SCAN", "program": "dft", "energy_above_hull_meV_per_atom": 0, "magnetic_order": "none"}, "run_times": {"this_property": ["HSE06 single point (18 atoms, 12 k-points): 11 s on 16 vCPUs (AMD EPYC).", "HSE06 DFPT permittivity and Born charges with their ground state (18 atoms, 12 k-points, further k-points of its own for the field's response): 55 s on 16 vCPUs (AMD EPYC).", "Together these used 18 vCPU-minutes."]}}